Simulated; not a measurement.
{"formula": "AgFe2F8", "space_group": "C2/m", "property": "band gap", "method": {"name": "HSE06, without phonons or spin–orbit coupling", "program": "dft", "known_error": "In our tests on 44 magnetic insulators of 3d metals, HSE06 missed the measured gap, mostly an edge of absorption, by 0.7 eV on average, and was usually too wide."}, "notes": ["Whether the gap is direct is judged in the zone of the magnetic cell, which is twice as large as the crystal's primitive cell and folds its bands.", "Excitations within a partly filled d shell can absorb light far below this gap.", "The remaining notes are on the crystal's structure and ground state.", "r²SCAN+U can choose the wrong magnetic order, or give one to a crystal that really has none."], "values": {"band_gap_eV": 2.85, "gap_type": "indirect", "least_direct_gap_eV": 2.89, "sizes_of_the_largest_moments_within_atomic_spheres_μB": {"Fe": 4.08, "Ag": 0.61}}, "structure": {"cell": {"a": 8.207, "b": 6.309, "c": 5.372, "beta": 100.27}, "sites": [["Ag", "2a", 0, 0, 0], ["Fe", "4i", 0.3167, 0, 0.5523], ["F", "4i", 0.2007, 0, 0.828], ["F", "4i", 0.4412, 0, 0.2775], ["F", "8j", 0.1423, 0.192, 0.3433]], "relaxed_in": "r²SCAN+U (U = 2.5 eV on Fe)", "starting_structure": "a calculated one from the Alexandria database"}, "ground_state": {"method": "r²SCAN+U", "program": "dft", "energy_above_hull_meV_per_atom": 82, "band_gap_eV": 1.12, "magnetic_order": "antiferromagnetic"}, "run_times": {"this_property": ["HSE06 single point with band energies (22 atoms, 30 k-points, bands at 5 k-points, spin-polarised): 64 s on 16 vCPUs (AMD EPYC)."]}}